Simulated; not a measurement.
{"formula": "Cs2AgAl3F12", "space_group": "R-3m", "property": "Bader charges", "method": {"name": "r²SCAN, with Bader's analysis of the density", "program": "our DFT code", "known_error": "In our tests on over 100 crystals, our DFT code's and VASP's mean charges of an element differed by 0.01 e in the median, and by about 0.3 e at most, in perchlorates, where our DFT code's match a calculation with all the electrons."}, "notes": ["A Bader charge is not an oxidation state: in a salt it's usually smaller, and in an alloy it also counts how the atoms share the space.", "Our own script averages the atoms' charges, and gives any maximum of the density on a bond between two like atoms of a non-metal or metalloid to those atoms.", "The remaining notes are on the crystal's structure and ground state.", "r²SCAN puts Cu's and Ag's filled d levels too high, so such a compound's gap is typically 1 to 2 eV too narrow, and can close."], "structure": {"cell": {"a": 7.039, "c": 18.521}, "sites": [["Cs", "6c", 0, 0, 0.382], ["Ag", "3a", 0, 0, 0], ["Al", "9d", 0.5, 0, 0.5], ["F", "18h", 0.1248, 0.8752, 0.1648], ["F", "18h", 0.1632, 0.8368, 0.7382]], "relaxed_in": "r²SCAN", "starting_structure": "a calculated one from the Alexandria database"}, "values": {"mean_charges_e": {"Cs": 0.95, "Ag": 0.8, "Al": 2.64, "F": -0.89}, "mean_basin_volumes_Å3": {"Cs": 35.0, "Ag": 19.3, "Al": 3.0, "F": 13.9}}, "ground_state": {"method": "r²SCAN", "program": "our DFT code", "energy_above_hull_meV_per_atom": 0, "magnetic_order": "none"}, "run_times": {"this_property": ["Our DFT code, r²SCAN single point with Bader charges (18 atoms, 162 k-points): 25 s on 4 vCPUs (Intel Xeon)."]}}